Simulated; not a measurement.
{"formula": "Sr11LaFe6Mo6O36", "space_group": "P1", "property": "band gap and magnetic moments under pressure", "method": {"name": "r²SCAN+U (U = 2.5 eV on Fe and 2.7 eV on Mo), from cells of slightly less and more volume with the shape and atoms relaxed, at 0 K", "program": "dft", "known_error": "In our tests of r²SCAN on nine mostly stiff crystals without moments, the gap's dE/d ln V was on average 1.0 eV from the measured one and its dE/dP 7 meV per GPa, though a soft crystal's error per GPa can be many times that, and those tests say nothing of a magnet's slopes."}, "notes": ["The remaining notes are on the crystal's structure and ground state.", "The gap in r²SCAN+U may be too narrow, but a U on Mo or W can also open a gap in a crystal that is really a metal.", "r²SCAN+U can choose the wrong magnetic order, or give one to a crystal that really has none."], "values": {"gap_slope_with_pressure_meV_per_GPa": -17.9, "gap_slope_with_log_volume_eV": 2.97, "least_direct_gap_slope_with_log_volume_eV": 2.63, "log_moment_slope_with_log_volume": 0.17, "hydrostatic_bulk_modulus_GPa": 166}, "structure": {"cell": {"a": 5.589, "b": 9.674, "c": 14.798, "alpha": 77.81, "beta": 79.17, "gamma": 73.78}, "sites": [["Sr", "1a", 0, 0, 0], ["Sr", "1a", -0.003, 0.2489, 0.7525], ["Sr", "1a", 0.3246, 0.7528, 0.5827], ["Sr", "1a", 0.3258, 1.0004, 0.3317], ["Sr", "1a", 0.3333, 0.4935, 0.8318], ["Sr", "1a", 0.3328, 0.2408, 0.0805], ["Sr", "1a", 0.6505, 0.7626, 0.9169], ["Sr", "1a", 0.6607, 0.4957, 0.1697], ["Sr", "1a", 0.6541, 0.2553, 0.413], ["Sr", "1a", 0.9947, 0.7538, 0.2502], ["Sr", "1a", 0.9985, 0.5021, 0.4972], ["La", "1a", 0.6576, 0.0032, 0.6748], ["Fe", "1a", 0.1585, 0.8819, 0.7927], ["Fe", "1a", 0.1616, 0.3778, 0.2929], ["Fe", "1a", 0.4901, 0.3736, 0.6277], ["Fe", "1a", 0.4952, 0.874, 0.121], ["Fe", "1a", 0.497, 0.1257, 0.8743], ["Fe", "1a", 0.8312, 0.8755, 0.4579], ["Mo", "1a", 0.1574, 0.6255, 0.0429], ["Mo", "1a", 0.1561, 0.1271, 0.5393], ["Mo", "1a", 0.497, 0.6273, 0.3752], ["Mo", "1a", 0.8259, 0.1237, 0.2106], ["Mo", "1a", 0.8273, 0.6282, 0.7067], ["Mo", "1a", 0.8278, 0.3741, 0.9571], ["O", "1a", 0.0068, 0.2254, 0.2589], ["O", "1a", 0.0191, 0.7189, 0.758], ["O", "1a", 0.1504, 0.9862, 0.1702], ["O", "1a", 0.1503, 0.4944, 0.6575], ["O", "1a", 0.1783, 0.2657, 0.4216], ["O", "1a", 0.1771, 0.7577, 0.9262], ["O", "1a", 0.1231, 0.9867, 0.6605], ["O", "1a", 0.1388, 0.4894, 0.1566], ["O", "1a", 0.1835, 0.7649, 0.4234], ["O", "1a", 0.1773, 0.2687, 0.9186], ["O", "1a", 0.2979, 0.5283, 0.3232], ["O", "1a", 0.3056, 0.0235, 0.8206], ["O", "1a", 0.3636, 0.7186, 0.0944], ["O", "1a", 0.3776, 0.2174, 0.5926], ["O", "1a", 0.4543, 0.9944, 0.4988], ["O", "1a", 0.4714, 0.4852, 0.9949], ["O", "1a", 0.5176, 0.7586, 0.2606], ["O", "1a", 0.4727, 0.9875, -0.0018], ["O", "1a", 0.4859, 0.4907, 0.4896], ["O", "1a", 0.5265, 0.261, 0.7508], ["O", "1a", 0.5018, 0.2611, 0.2516], ["O", "1a", 0.511, 0.767, 0.7514], ["O", "1a", 0.6433, 0.0234, 0.1623], ["O", "1a", 0.6444, 0.5328, 0.654], ["O", "1a", 0.6919, 0.7259, 0.4288], ["O", "1a", 0.6975, 0.2246, 0.9265], ["O", "1a", 0.8107, 0.9841, 0.8263], ["O", "1a", 0.8107, 0.4893, 0.3273], ["O", "1a", 0.8355, 0.7778, 0.5916], ["O", "1a", 0.7999, 0.9898, 0.3313], ["O", "1a", 0.8047, 0.4877, 0.8238], ["O", "1a", 0.8524, 0.2576, 0.0896], ["O", "1a", 0.8518, 0.7636, 0.0908], ["O", "1a", 0.8647, 0.2637, 0.5869], ["O", "1a", 0.944, 0.0354, 0.4924], ["O", "1a", 0.9525, 0.5295, -0.0092]], "relaxed_in": "r²SCAN+U (U = 2.5 eV on Fe and 2.7 eV on Mo)", "starting_structure": "a calculated one from the Materials Project"}, "ground_state": {"method": "r²SCAN+U", "program": "dft", "energy_above_hull_meV_per_atom": 5, "band_gap_eV": 0.49, "magnetic_order": "ferrimagnetic"}, "notes_on_the_results": {"notes": ["With 2% less and more volume (steps of 0.02 in ln V), and the shape and atoms relaxed, in the same magnetic order, the pressure changes by +3.48 and −3.15 GPa, which is a bulk modulus of 166 GPa. Each 1% of volume changes a by 0.33%, b by 0.34% and c by 0.36%, and the angles too.", "The r²SCAN+U gap changes by −56 meV when squeezed and by +63 meV when stretched, so dE/d ln V is 2.97 eV and dE/dP is −17.9 meV per GPa.", "The least direct gap changes by −49 meV when squeezed and by +56 meV when stretched, so its dE/d ln V is 2.63 eV and its dE/dP is −15.9 meV per GPa.", "The integral of the spin density's size, which is 0.58 μB per atom, changes by −0.35% when squeezed and by +0.35% when stretched, so d ln m/d ln V is 0.17. The net moment doesn't change."]}, "run_times": {"this_property": ["r²SCAN+U relaxation in a fixed cell, 11 runs (60 atoms, 64 k-points, spin-polarised): from 8.3 min (5 steps) to 39 min (8 steps) on 16 vCPUs, summing to 4.7 h.", "r²SCAN+U single point with band energies, 3 runs (60 atoms, 64 k-points, spin-polarised): from 2.9 min (bands at 40 k-points) to 7.3 min (bands at 59 k-points) on 16 vCPUs, summing to 17 min.", "Together these used 80 vCPU-hours."]}}